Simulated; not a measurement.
{"guest": "Ni", "face": "C54-TiSi₂(111)", "about": "Ni in place of Si, from the face inwards. That bears on whether it gathers at the face of a growing film of TiSi2, or is buried in it. The face was cut from the crystal with a = 4.81, b = 8.27, c = 8.54 Å, with Si outermost.", "method": "Plane-wave PAW DFT in VASP 6.6.1, with its usual datasets at 450 eV. rev-vdW-DF2 made the structures, from the proposals of the learned potential PET-MAD. RPBE, BEEF-vdW and r²SCAN+rVV10 are single points on those, with all lengths scaled to each one's own lattice. The face is an ideal one, in a small cell with no other defect, and energies are electronic unless they say otherwise. The slab is Ti18Si36, 10.6 Å thick with its lowest 15 atoms held, in a cell of 0.68 nm² by 24.4 Å. Its k-mesh is 3×2 shifted for structures and 5×4 shifted for energies, which are extrapolated from a Gaussian smearing of 0.2 eV, and have a dipole correction. The slab's runs have no spin, and each state was tested for a magnet from one start in rev-vdW-DF2. As the clean slab relaxed, an atom moved by 1.07 Å from the ideal cut. Against rev-vdW-DF2's, lengths are +0.7% in RPBE, -0.1% in BEEF-vdW, -0.4% in r²SCAN+rVV10. The guest is counted from ferromagnetic solid Ni, and the atom that it replaces from solid Si, which needn't be in equilibrium with this compound.", "search": "One Si atom was replaced in each of 4 of its planes. At each site, PET-MAD relaxed 32 starts up to 1.5 Å off the site, and DFT the lowest one or two that stayed within 2.4 Å of it and left the other atoms on theirs. Any structure in which whole planes of the film had slid was set aside, even if lower, since these values are for the unfaulted film. The guest may be lower between the atoms, on top of the face, or where a neighbour has filled the site, none of which is sought here, and nor is any barrier.", "known_errors": ["Our check against measurements, mostly quoted ones, had only lone atoms in pure metals, with no halogen and only two on a lattice site. It added the interstitials' zero-point energies. For the deepest H's energy against the enthalpy of solution in the bulk, in 14 cases (H), rev-vdW-DF2 was off by a mean 0.11 eV (24% of their mean size), and by 21% in the changes between them, which met our mark. The first figure is 42% in RPBE, 52% in BEEF-vdW and 23% in r²SCAN+rVV10. For the face's state against the deepest, beside the enthalpy of segregation, in 15 cases (C, S, Si and H), rev-vdW-DF2 was off by a mean 0.29 eV (23% of their mean size), and by 56% in the changes between them, which missed our mark. The first figure is 25% in RPBE, 25% in BEEF-vdW and 30% in r²SCAN+rVV10. Those on a lattice site were off by 0.70 eV (50%) and 0.75 eV (79%), against measurements that we had marked beforehand as weak.", "In random samples, the differences between a case's states and tops moved by a mean 0.01 eV (1% of their mean size) and at most 0.10 eV, in 174 cases, with two more k-points each way in rev-vdW-DF2. Lone atoms' formation energies then moved by a mean 0.01 eV (1% of their mean size) and at most 0.14 eV, in 171 cases. The Bader charges' grid wasn't tested.", "Our DFT code, a second code with its own datasets, differed on the energies between states and tops by a mean 0.02 eV (1% of their mean size) and at most 0.14 eV, in 122 cases, and in r²SCAN+rVV10 by a mean 0.02 eV (1% of their mean size) and at most 0.15 eV, in 122 cases. It didn't repeat the formation energies.", "On lattice sites, a larger slab moved those differences in rev-vdW-DF2 by a mean 0.11 eV (13% of their mean size) and at most 0.53 eV, in 18 cases, and the formation energies by a mean 0.09 eV (5% of their mean size) and at most 0.59 eV, in 20 cases.", "Between the atoms, a larger slab moved those differences in rev-vdW-DF2 by a mean 0.08 eV (4% of their mean size) and at most 0.37 eV, in 9 cases, and the formation energies by a mean 0.05 eV (4% of their mean size) and at most 0.20 eV, in 9 cases.", "With three times the starts, on the same potential, 1 of 119 states and 1 of 15 tops were new or over 0.05 eV lower."], "sites": [{"site_under_the_outermost_atoms_Å": 0.0, "the_guest_lies": "in the site", "formation_energy_eV": {"rev-vdW-DF2": 0.84, "RPBE": 0.73, "BEEF-vdW": 0.76, "r²SCAN+rVV10": 0.99, "range": "0.26 eV, 31% of their mean size", "signs": "agree"}, "energy_over_that_at_4.4_Å_eV": {"rev-vdW-DF2": 0.16, "RPBE": 0.13, "BEEF-vdW": 0.08, "r²SCAN+rVV10": 0.28, "range": "0.20 eV, 123% of their mean size", "signs": "agree"}, "in_rev-vdW-DF2": {"move_off_the_site_Å": 0.32, "height_over_the_clean_face's_outermost_atoms_Å": -0.22, "nearest_neighbours_Å": {"Si": [2.16, 2.22], "Ti": [2.55, 2.55]}, "bader_charge_e": -0.84, "largest_move_of_a_film_atom_Å": 0.2, "it_and_its_neighbours_Å": "Ni 0.00 0.00 -0.22; Si -0.02 -0.04 -2.38; Si 0.11 2.20 -0.44; Ti 1.51 -1.90 -1.00; Ti -2.20 1.06 -0.94"}}, {"site_under_the_outermost_atoms_Å": 0.6, "the_guest_lies": "beside or over the vacancy, rather than in it", "formation_energy_eV": {"rev-vdW-DF2": 0.41, "RPBE": 0.29, "BEEF-vdW": 0.38, "r²SCAN+rVV10": 0.3, "range": "0.12 eV, 35% of their mean size", "signs": "agree"}, "energy_over_that_at_4.4_Å_eV": {"rev-vdW-DF2": -0.27, "RPBE": -0.31, "BEEF-vdW": -0.3, "r²SCAN+rVV10": -0.41, "range": "0.14 eV, 43% of their mean size", "signs": "agree"}, "in_rev-vdW-DF2": {"move_off_the_site_Å": 1.08, "height_over_the_clean_face's_outermost_atoms_Å": -1.68, "nearest_neighbours_Å": {"Si": [2.17, 2.26, 2.3, 2.38], "Ti": [2.53, 2.58, 2.59, 2.69]}, "bader_charge_e": -1.15, "largest_move_of_a_film_atom_Å": 0.51, "it_and_its_neighbours_Å": "Ni 0.00 0.00 -1.68; Si 0.93 1.17 -3.25; Si 0.05 -2.15 -2.38; Si -1.56 -0.01 -3.37; Si 0.19 -1.74 -0.07; Ti -2.20 -0.98 -0.89; Ti -1.49 2.11 -1.77; Ti 2.38 -1.02 -1.72; Ti 1.64 2.00 -0.95"}}, {"site_under_the_outermost_atoms_Å": 3.1, "the_guest_lies": "in the site", "formation_energy_eV": {"rev-vdW-DF2": 0.44, "RPBE": 0.33, "BEEF-vdW": 0.4, "r²SCAN+rVV10": 0.41, "range": "0.11 eV, 28% of their mean size", "signs": "agree"}, "energy_over_that_at_4.4_Å_eV": {"rev-vdW-DF2": -0.24, "RPBE": -0.26, "BEEF-vdW": -0.28, "r²SCAN+rVV10": -0.31, "range": "0.07 eV, 26% of their mean size", "signs": "agree"}, "in_rev-vdW-DF2": {"move_off_the_site_Å": 0.05, "height_over_the_clean_face's_outermost_atoms_Å": -3.15, "nearest_neighbours_Å": {"Si": [2.4, 2.43, 2.45, 2.46, 2.67], "Ti": [2.63, 2.64, 2.74, 2.88]}, "bader_charge_e": -0.57, "largest_move_of_a_film_atom_Å": 0.41, "it_and_its_neighbours_Å": "Ni 0.00 0.00 -3.15; Si -0.70 -0.87 -1.03; Si -2.20 -1.00 -3.42; Si 1.58 1.86 -3.38; Si -1.38 1.70 -4.28; Ti 0.89 1.08 -0.92; Ti -0.10 -2.11 -4.73; Si 2.16 -1.05 -4.32; Ti 0.78 0.87 -5.64; Ti -2.28 1.02 -1.72"}}, {"site_under_the_outermost_atoms_Å": 4.4, "the_guest_lies": "in the site", "formation_energy_eV": {"rev-vdW-DF2": 0.68, "RPBE": 0.59, "BEEF-vdW": 0.68, "r²SCAN+rVV10": 0.72, "range": "0.13 eV, 19% of their mean size", "signs": "agree"}, "in_rev-vdW-DF2": {"move_off_the_site_Å": 0.15, "height_over_the_clean_face's_outermost_atoms_Å": -4.27, "nearest_neighbours_Å": {"Si": [2.3, 2.41, 2.42, 2.52, 2.77], "Ti": [2.55, 2.73, 2.81]}, "bader_charge_e": -0.63, "largest_move_of_a_film_atom_Å": 0.27, "it_and_its_neighbours_Å": "Ni 0.00 0.00 -4.27; Si 0.88 1.10 -2.46; Si 1.42 -1.62 -3.20; Si -0.08 -1.78 -5.91; Si -1.98 1.11 -3.17; Ti -2.35 -0.87 -4.73; Ti 1.63 2.15 -4.68; Si 0.74 1.01 -6.75; Ti 2.31 -0.89 -5.61"}}], "doubts": ["Some of these results are doubtful; see the notes after them."], "notes_on_the_results": {"doubts": ["The state at 3.1 Å may be a magnet, as its test with spin gave no usable energy."]}, "run_times": ["rev-vdW-DF2 single points on a crystal at several volumes in VASP, 3 runs (1 to 6 atoms): 356 to 784 s each on 16 vCPUs (AMD EPYC).", "RPBE single points on a crystal at several volumes in VASP, 3 runs (1 to 6 atoms): 23 to 281 s each on 16 vCPUs (AMD EPYC).", "BEEF-vdW single points on a crystal at several volumes in VASP, 3 runs (1 to 6 atoms): 380 to 917 s each on 16 vCPUs (AMD EPYC).", "r²SCAN+rVV10 single points on a crystal at several volumes in VASP, 3 runs (1 to 6 atoms): 106 to 1,004 s each on 16 vCPUs (AMD EPYC).", "a search with the learned potential PET-MAD, 5 runs (54 atoms): 49 to 91 s each on 16 vCPUs (AMD EPYC).", "rev-vdW-DF2 relaxation of a slab in VASP, with the learned potential PET-MAD choosing the steps, 7 runs (54 atoms): 446 to 1,335 s each on 16 vCPUs (AMD EPYC, Intel Xeon).", "rev-vdW-DF2 single point on a slab in VASP, with Bader's charges by critic2, 5 runs (54 atoms): 559 to 2,463 s each on 16 vCPUs (AMD EPYC).", "RPBE, BEEF-vdW and r²SCAN+rVV10 single points on a slab in VASP, 5 runs (54 atoms): 1,650 to 5,459 s each on 16 vCPUs (AMD EPYC, Intel Xeon).", "rev-vdW-DF2 test for spin in VASP, 5 runs (54 atoms): 902 to 1,552 s each on 16 vCPUs (AMD EPYC, Intel Xeon)."]}